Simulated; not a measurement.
{"formula": "CaLa2B10O19", "space_group": "C2", "property": "band gap under pressure", "method": {"name": "r²SCAN, from cells of slightly less and more volume with the shape and atoms relaxed, at 0 K", "program": "dft", "known_error": "In our tests of r²SCAN on nine mostly stiff crystals without moments, the gap's dE/d ln V was on average 1.0 eV from the measured one and its dE/dP 7 meV per GPa, though a soft crystal's error per GPa can be many times that."}, "notes": ["The remaining notes are on the crystal's structure and ground state.", "The gap in r²SCAN is typically 20 to 30% too narrow, by our tests."], "structure": {"cell": {"a": 11.046, "b": 6.572, "c": 9.118, "beta": 91.44}, "sites": [["Ca", "2a", 0, -0.0035, 0], ["La", "4c", 0.1625, 0.184, 0.6417], ["B", "4c", 0.0384, 0.5083, 0.3383], ["B", "4c", 0.0663, 0.877, 0.3735], ["B", "4c", 0.1151, 0.7452, 0.7706], ["B", "4c", 0.1726, 0.1973, 0.2916], ["B", "4c", 0.2325, 0.2059, 0.0285], ["O", "2b", 0, 0.9503, 0.5], ["O", "4c", 0.0164, 0.8937, 0.7539], ["O", "4c", 0.0708, 0.3088, 0.366], ["O", "4c", 0.0728, 0.5389, 0.7231], ["O", "4c", 0.1104, 0.6629, 0.3872], ["O", "4c", 0.1451, 0.1838, 0.1354], ["O", "4c", 0.1488, 0.7398, 0.9273], ["O", "4c", 0.1772, 0.997, 0.363], ["O", "4c", 0.1943, 0.1853, 0.8886], ["O", "4c", 0.2164, 0.8092, 0.6809]], "relaxed_in": "r²SCAN", "starting_structure": "a measured one from the Crystallography Open Database"}, "values": {"gap_slope_with_pressure_meV_per_GPa": 60.6, "gap_slope_with_log_volume_eV": -6.83, "least_direct_gap_slope_with_log_volume_eV": -6.65, "hydrostatic_bulk_modulus_GPa": 113}, "ground_state": {"method": "r²SCAN", "program": "dft", "energy_above_hull_meV_per_atom": 0, "band_gap_eV": 5.37, "magnetic_order": "none"}, "notes_on_the_results": {"notes": ["With 2% less and more volume (steps of 0.02 in ln V), and the shape and atoms relaxed, the pressure changes by +2.35 and −2.16 GPa, which is a bulk modulus of 113 GPa. Each 1% of volume changes a by 0.34%, b by 0.30% and c by 0.37%, and the angles too.", "The r²SCAN gap changes by +134 meV when squeezed and by −139 meV when stretched, so dE/d ln V is −6.83 eV and dE/dP is 60.6 meV per GPa.", "The least direct gap changes by +132 meV when squeezed and by −134 meV when stretched, so its dE/d ln V is −6.65 eV and its dE/dP is 59.0 meV per GPa."]}, "run_times": {"this_property": ["r²SCAN relaxation in a fixed cell, 9 runs (32 atoms, 120 k-points): from 29 s (3 steps) to 52 s (6 steps) on 16 vCPUs (AMD EPYC), summing to 6.2 min.", "r²SCAN single point with band energies, 3 runs (32 atoms, 36 k-points, bands at 40 k-points): 14 to 17 s each on 16 vCPUs (AMD EPYC), summing to 47 s.", "Together these used 1.9 vCPU-hours."]}}